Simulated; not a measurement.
{"formula": "NaEuPO4", "space_group": "Cmcm", "property": "effective masses", "method": {"name": "r²SCAN without spin–orbit coupling or phonons, as the bare bands' conductivity masses, averaged over each edge's carriers at 300 K", "program": "The DFT code and BoltzTraP2 26.3.1", "known_error": "We have no test on magnets or on bands as narrow as its holes', whose masses depend strongly on the functional, and whose real carriers often hop as small polarons."}, "notes": ["A carrier's mass is the harmonic mean over directions.", "The distance to the next band is the least at one k-point, among the states within 0.1 eV of the edge.", "A density-of-states mass is that of one band with both spins which would hold as many carriers.", "Spin–orbit coupling on its heavy atoms can change the masses markedly.", "The moments are held in their order, which a real crystal may have lost at 300 K. Another order, even of nearly the same energy, can halve or double a heavy mass.", "Values are capped at 50 mₑ. A heavier mass is only rough, and the interpolation's noise can make it far too light.", "r²SCAN puts europium's filled 4f states too high, so the holes here may be theirs where a real crystal's aren't.", "Coordinates of k are in the reciprocal axes of the conventional cell.", "The remaining notes are on the crystal's structure and ground state.", "r²SCAN can make the volume of a compound of divalent Eu 5% too small.", "r²SCAN puts europium's filled 4f states too high, so the real gap may be much wider than r²SCAN's.", "r²SCAN can choose the wrong magnetic order, or give one to a crystal that really has none."], "caution": "Some of these results are doubtful; see the notes after them.", "values": {"electron_mass_mₑ": 0.47, "electron_masses_by_direction_mₑ": {"along c": 0.46, "along a": 0.47, "along b": 0.48}, "electron_density_of_states_mass_mₑ": 0.29, "effective_density_of_conduction_states_at_300_K_per_cm3": 3.9e+18, "conduction_bottom_at": "Γ", "distance_to_the_next_conduction_band_of_its_spin_eV": 0.73, "distance_to_the_conduction_bottom_of_the_other_spin_eV": 0.22, "hole_mass_mₑ": 16, "hole_masses_by_direction_mₑ": {"along c": 6.1, "along b": "over 50", "along a": "over 50"}, "hole_density_of_states_mass_mₑ": 14, "effective_density_of_valence_states_at_300_K_per_cm3": 1.3e+21, "valence_top_at": "near k = (0.27, 0, 0)", "distance_to_the_next_valence_band_of_its_spin_eV": 0.0, "distance_to_the_valence_top_of_the_other_spin_eV": "over 3"}, "structure": {"cell": {"a": 5.823, "b": 9.228, "c": 7.28}, "sites": [["Na", "4c", 0, 0.3225, 0.25], ["Eu", "4a", 0, 0, 0], ["P", "4c", 0, 0.6464, 0.25], ["O", "8f", 0, 0.2606, 0.5758], ["O", "8g", 0.2154, 0.5455, 0.25]], "relaxed_in": "r²SCAN", "starting_structure": "a calculated one from the Open Quantum Materials Database"}, "ground_state": {"method": "r²SCAN", "program": "dft", "energy_above_hull_meV_per_atom": 58, "magnetic_order": "ferromagnetic", "kind_of_order_is_decided_in_this_method": false}, "notes_on_the_results": {"notes": ["The valence band comes within 0.02 eV of its top at Γ too.", "Holes, whose edge lies at a point near k = (0.27, 0, 0): 6.11 mₑ along c, 80 along b and 90 along a, with a harmonic mean of 16.0. Their band comes within 0.02 eV of that edge at Γ, where the gap counts as direct. Their density-of-states mass, that of one band with both spins which would hold as many carriers as all their valleys do, is 14.2 mₑ. At the edge's own wavevector, the next band of its spin lies 0.09 eV lower. Among the states within 0.1 eV of the edge, that vertical distance falls to zero. The other spin's edge lies about 4.59 eV lower.", "The gap of these bands, 0.27 eV, is well under HSE06's, 2.38, so their edges may be other states than the real ones, or have other shapes.", "The remaining notes are on the crystal's structure and ground state.", "Another structure of this formula, one built by analogy with a form of NaSrPO₄, in space group Pnma, lies 40 meV per atom below the crystal.", "The magnetic order is undecided, since the lowest states are too close to rank with confidence.", "The gap depends on the order: in r²SCAN and on the same k-points, another state, with opposed spins and no net moment, has a gap that is 0.11 eV wider."]}, "run_times": {"this_property": ["r²SCAN single point with band energies, 7 runs (14 atoms, 192 k-points, spin-polarised): from 9 s (bands at 29 k-points) to 39 s (bands at 320 k-points) on 16 vCPUs, summing to 2.5 min.", "BoltzTraP2, band interpolation and Boltzmann transport (14 atoms, 16 bands, 301 irreducible k-points): 22 s on 4 vCPUs (AMD EPYC).", "Together these used 42 vCPU-minutes."]}}